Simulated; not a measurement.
{"formula": "Tl3AsSe3", "space_group": "R3m", "property": "the elastic constants, and the bulk, shear and Young's moduli", "method": {"name": "small strains, starting from the crystal as relaxed in r²SCAN", "program": "VASP 6.6.1", "run_in": "r²SCAN", "as_run": ["VASP strained the relaxed crystal, in r²SCAN."], "in_general": "The cell is strained slightly along each independent direction, its atoms are relaxed, and the elastic constants are read from the stresses, in the ground state's own method and magnetic order. The moduli are Hill's means for a dense polycrystal at 0 K. They say how a perfect crystal gives at first, and nothing of when it yields or breaks. Our DFT code, VASP or ABINIT gives the forces and stresses, and our own scripts fit the constants to them. Outside our DFT code they also relax the atoms, and they correct VASP's stress for its cutoff."}, "notes": ["VASP strained the relaxed crystal, in r²SCAN."], "values": {"bulk_modulus_in_GPa": 19, "shear_modulus_in_GPa": 5, "Young's_modulus_in_GPa": 14}, "structure": {"cell": {"a": 10.077, "c": 7.193}, "sites": [["Tl", "9b", 0.1316, 0.8684, 0], ["As", "3a", 0, 0, 0.5851], ["Se", "9b", 0.1241, 0.8759, 0.4407]], "relaxed_in": "r²SCAN", "starting_structure": "a calculated one from the Materials Project"}, "notes_on_the_results": {"notes": ["Elastic constants in GPa (atoms relaxed under strains of about 1%, x along a and y in the plane of a and b): C₁₁ = 24.5, C₁₂ = 14.9, C₁₃ = 15.7, C₃₃ = 25.6, C₄₄ = 6.3, C₁₄ = 1.5.", "A polycrystal, by Hill's mean: bulk modulus 18.6 GPa, shear modulus 5.2 GPa, Young's modulus 14.2 GPa, Poisson's ratio 0.37."]}, "run_times": {"this_calculation": ["The learned potential PET-OMat, finite-difference Hessian to precondition DFT's relaxation, 5 runs (7 atoms): 8 to 9 s each on 4 vCPUs (AMD EPYC), summing to 43 s.", "VASP, r²SCAN relaxation in a fixed cell for the elastic constants, 5 runs (7 atoms, 100 k-points): from 1.7 min (2 steps) to 5.3 min (4 steps) on 16 vCPUs, summing to 18 min.", "Together these used 4.9 vCPU-hours."]}}